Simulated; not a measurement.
{"defect": "interstitial H", "place": "1.3 Å into the Si from interface 1, Si(001) under SiO₂", "stack": "SiO₂ on Si(001) (model 2)", "series": ["interstitial H in a stack of SiO₂ on Si(001) (model 2), by its depth at interface 1, Si(001) under SiO₂"], "model": "The clean cell has 257 atoms and is 12.2 × 12.2 Å in the plane. It repeats 18 Å of Si and 12 Å of amorphous SiO₂, with no vacuum. In the plane the Si has r²SCAN's lattice constant (a = 5.444 Å). The film is one small, fully bonded network of about 2.2 g/cm³, which stands in for the glass. The channel's atoms with one, two and three bonds to O number 5, 4 and 3 at interface 1, and 3, 4 and 5 at interface 2. The cell is one of 48 networks that were annealed by switching bonds under a model of springs, with six H atoms on chosen sorts of site. The learned potential PET-MAD relaxed the lowest, and r²SCAN chose among eight for a low energy, a clean gap, a small field in the channel and a usual density. The cell was aged until 47 anneals and pushes with PET-MAD proposed nothing that r²SCAN put 0.01 eV lower. r²SCAN then relaxed its atoms and its period. A real interface has many local structures, and this is only one.", "method": "Plane-wave PAW DFT in our DFT code, with waves that fade out about a cutoff of 510 eV and end at 561, the one k-point (¼, ¼, ¼) and 0.01 eV of Gaussian smearing. The meta-GGA r²SCAN and the screened hybrid HSE06 each relaxed all the atoms, at a fixed lattice. The learned potential PET-MAD, which knows no charge, relaxed 64 starts near this site and proposed 20 forms. Rough neutral single points, and then the relaxed states' orbitals, suggested which charges could be stable with the Fermi level between about -0.3 and 1.4 eV on HSE06's scale below. No charge past ±4 was tried, nor past ±2 in a cell that differs from the clean one only by an O atom or an added H. r²SCAN relaxed the likeliest forms, and some that were built by rule, with the charge +1, 0 or −1. In each charge that it held, it also relaxed any new form among the lowest two that another learned potential found from those forms and 32 or more distortions. That search had two rounds, whose starts and forms are counted together, repeats included. The second had more and other distortions, and handed up to twice as many forms to r²SCAN. HSE06 relaxed the lowest of them and further starts, with the charge +1, 0 or −1. Each charge's lowest state was then solved again, in every functional, with a free spin and a search for lower electronic states. A charge counts only if it stays at the defect. Its periodic images are removed by this study's own solution of Komsa and Pasquarello's model, with a Gaussian charge and a fitted dipole between layers of calculated permittivity, lined up at the far atoms. As a check, HSE06 relaxed each state again in a cell of twice the area, without that search. A layer's band edges are calculated apart, in the same functional on a k-mesh, and lined up by the potential at its inner atoms. They are the bulk material's, and lack a thin layer's confinement, though a monolayer's are those of the lone sheet. A crystal's have r²SCAN's shift from spin–orbit coupling, which nothing else has, and a glass's lie in the tails of its bands. No energy has vibrations or temperature.", "known_errors": "Against 10 measured levels of dangling bonds at Si and SiC under SiO₂, HSE06 was 0.58 eV off on average (28% of the gap). That failed our check, as it did no better between like cases than predicting no change. On Si its +1/0 levels were on average 0.31 eV too low (28%), and its 0/−1 levels 0.13 eV too high (12%). On SiC those of a C adatom over a second-layer C, which may not be the measured centre, were 2.01 eV too high (62%). Against 46 measured levels of main-group defects in bulk crystals, placed in the middle of such stacks' channels, HSE06 gave a value for 43, and was 0.13 eV off on average (7% of the gap). That missed our marks, but beat predicting no change between like cases. Against 24 measured levels of transition metals placed likewise, HSE06 was 0.18 eV off on average (13% of the gap). That passed our check. Against 9 measured levels in insulators, which are less surely assigned, HSE06 gave a value for 7, and was 0.54 eV off on average (8% of the insulator's calculated gap), mostly too low. That missed our marks, but beat predicting no change between like cases. Against 36 measured valence offsets at insulators, HSE06 was 0.73 eV off on average (36% of their size), mostly too low. That missed our marks, but beat predicting no change between like cases. HSE06's isotropic hyperfine couplings were a median of 22% from 9 measured ones. That missed our marks, but beat predicting no change between like cases. This stack's HSE06 barrier for holes from Si into amorphous SiO₂, as a mean over its interfaces, is 0.73 eV (16%) under the median of 4 laboratories' measurements. This stack's HSE06 barrier for electrons from the valence edge of Si into amorphous SiO₂, as a mean over its interfaces, is 0.51 eV (12%) under the median of 2 laboratories' measurements. A 4×4 k-mesh moved r²SCAN's formation energies of seven defects by up to 0.03 eV (about 1%) in a stack on Si that is 12 Å wide, and a Si vacancy's by 0.18 eV (about 5%) in one of 11 Å. The search for forms had one round unless the method says two, and it can miss a lower one, above all in a glass. After one round, a harder search put some charge over 0.1 eV lower in r²SCAN in 18 of 70 random defects, by 0.55 eV on average (19% of those formation energies) and up to 1.3. After two, a third round did so in 8 of 50 others, by 0.47 eV on average (23% of those formation energies) and up to 1.0. A state with fewer than two unpaired electrons had our DFT code's light search for lower electronic states, and its standard one lowered none of 180 such states. In 139 defects, VASP's r²SCAN levels on the same structures differed by 0.02 eV on average (0.8% of the first layer's HSE06 gap).", "conventions": "Edges, levels and orbitals count from each functional's own valence edge of Si, where that layer comes nearest to the defect. A formation energy has the Fermi level there, and exchanges atoms with H₂ molecules. Atoms keep their numbers in the clean stack. The near atoms' places count from the defect's centre, with z across the layers. Each is at its periodic image nearest that, so a bond may cross the cell's edge. An IAO charge is an atom's charge in our DFT code's intrinsic atomic orbitals. A distortion includes any shift of whole layers against each other, which so small a cell can exaggerate.", "band_edges_eV": {"HSE06": {"Si": {"valence": 0.0, "conduction": 1.13}, "amorphous SiO₂": {"valence": -3.76, "conduction": 3.71}}, "HISS": {"Si": {"valence": 0.0, "conduction": 1.41}, "amorphous SiO₂": {"valence": -4.24, "conduction": 4.3}}, "TASK": {"Si": {"valence": 0.0, "conduction": 1.0}, "amorphous SiO₂": {"valence": -3.48, "conduction": 5.02}}, "r²SCAN": {"Si": {"valence": 0.0, "conduction": 0.76}, "amorphous SiO₂": {"valence": -3.16, "conduction": 3.2}}, "G₀W₀ from HSE06, in the bulk crystal, on HSE06's scale, with no like correction to the defect's levels": {"known_error": "G₀W₀'s edges aren't shown to be better than the hybrids'. It has no vertex terms or vibrations, its gap of Si is 1.41 eV, or 26% over the 1.12 measured at room temperature, and a start from r²SCAN made seven crystals' gaps 6 to 15% narrower.", "Si": {"valence": -0.55, "conduction": 0.86}}}, "lowest held charges as the Fermi level rises through the gap of Si": {"HSE06": ["+1", "0", "−1"], "HISS": ["+1", "0", "−1"], "TASK": ["+1", "0", "−1"], "r²SCAN": ["+1", "0", "−1"]}, "charge_transition_levels": [{"charges": "+1/0", "eV": {"HSE06": 0.56, "HISS": 0.68, "TASK": 0.36, "r²SCAN": 0.29}, "against Si": {"in the gap": ["HSE06", "HISS", "TASK", "r²SCAN"]}, "in_HSE06": {"both_charges_can_be_the_lowest": true, "mass_weighted_distortion_angstrom_root_u": 2.9, "note": "The two charges differ in their bonds, so the distortion and any relaxation energy include that rebonding, which may have a barrier.", "from the edges of Si, eV": {"over_valence": 0.56, "under_conduction": 0.57}, "from the edges of amorphous SiO₂, eV": {"over_valence": 4.32, "under_conduction": 3.15}, "at the fixed atoms of charge +1": {"vertical_level_eV": 0.97, "relaxation_energy_eV": 0.42}, "at the fixed atoms of charge 0": {"vertical_level_eV": -0.07, "relaxation_energy_eV": 0.63}, "eV in a cell of twice the area": 0.53}}, {"charges": "0/−1", "eV": {"HSE06": 0.89, "HISS": 1.23, "TASK": 0.65, "r²SCAN": 0.63}, "against Si": {"in the gap": ["HSE06", "HISS", "TASK", "r²SCAN"]}, "in_HSE06": {"both_charges_can_be_the_lowest": true, "mass_weighted_distortion_angstrom_root_u": 3.7, "note": "The two charges differ in their bonds, so the distortion and any relaxation energy include that rebonding, which may have a barrier.", "from the edges of Si, eV": {"over_valence": 0.89, "under_conduction": 0.24}, "from the edges of amorphous SiO₂, eV": {"over_valence": 4.65, "under_conduction": 2.82}, "at the fixed atoms of charge 0": {"vertical_level_eV": 1.33, "relaxation_energy_eV": 0.45}, "at the fixed atoms of charge −1": {"vertical_level_eV": 0.3, "relaxation_energy_eV": 0.59}, "eV in a cell of twice the area": 0.91}}], "U = E(q+1) + E(q−1) − 2E(q), in eV, by q": {"0": {"HSE06": 0.33, "HISS": 0.55, "TASK": 0.29, "r²SCAN": 0.34}}, "charge_states": [{"charge": "+1", "formation_energy_eV": {"HISS": 0.07, "r²SCAN": 0.46}, "in_HSE06": {"net_spin_moment_mu_B": 0, "atoms": [{"atom": "H258", "bonds_angstrom": {"Si168": 1.638, "Si115": 1.697}, "bond_angles_degrees": [144.2], "iao_charge": -0.12}, {"atom": "Si115", "bonds_angstrom": {"O256": 1.641, "H258": 1.697, "Si105": 2.331, "Si106": 2.334}, "bond_angles_degrees": [97.9, 104.5, 107.8, 111.6, 114.0, 118.9], "iao_charge": 0.8, "iao_charge_in_the_clean_stack": 0.58}, {"atom": "Si168", "bonds_angstrom": {"H258": 1.638, "Si114": 2.332, "Si122": 2.336, "Si127": 2.403}, "bond_angles_degrees": [88.5, 102.5, 108.4, 109.1, 114.9, 132.6], "iao_charge": 0.03, "iao_charge_in_the_clean_stack": -0.21}], "new_bonds_angstrom": {"Si115–H258": 1.7, "Si168–H258": 1.64}, "broken_bonds_angstrom": {"Si115–Si168": 3.17}, "largest_move_of_a_host_atom_angstrom": {"within 5 Å": 0.43, "beyond": 0.12}, "localised_orbitals": [{"eV": 0.88, "spin": "both", "filling": 0.0, "share_on_the_near_atoms": 0.63, "largest_shares": {"Si168": 0.19, "Si115": 0.12, "H258": 0.11, "Si114": 0.04}}], "included_correction_for_periodic_images_eV": 0.07, "near_atoms_angstrom": {"H258": [-0.58, 0.04, -0.37], "Si115": [0.58, 0.32, -1.58], "Si168": [-2.17, 0.1, -0.02], "O256": [1.98, 0.75, -0.85], "O234": [0.22, 1.22, 2.31], "O255": [-0.78, -2.51, 0.81], "Si122": [-1.82, -1.56, 1.59], "O179": [-1.14, -0.98, 2.92], "Si106": [0.78, -1.73, -2.68], "Si105": [-0.5, 2.08, -2.66], "Si133": [1.25, 2.5, 2.2], "Si9": [-0.64, 0.46, 3.47], "Si127": [-2.86, 2.4, 0.13], "Si155": [-0.48, -3.91, 0.03], "Si116": [-1.14, 3.66, -1.03], "Si118": [1.39, -3.5, -1.29], "Si114": [-3.56, -0.98, -1.56], "O215": [2.8, 1.96, 2.25]}}, "change of HSE06's formation energy in a cell of twice the area, eV": -0.02, "higher_forms_without_the_electronic_search": {"r²SCAN": [{"eV_higher": 0.38, "net_spin_moment_mu_B": 0, "new_bonds_angstrom": {"Si114–H258": 1.68, "Si168–H258": 1.6}, "broken_bonds_angstrom": {"Si114–Si168": 3.07}}, {"eV_higher": 0.46, "net_spin_moment_mu_B": 0, "new_bonds_angstrom": {"Si106–H258": 1.61, "Si115–H258": 1.6}, "broken_bonds_angstrom": {"Si106–Si115": 3.08}}, {"eV_higher": 0.64, "net_spin_moment_mu_B": 0, "new_bonds_angstrom": {"Si102–H258": 1.62, "Si114–H258": 1.57}, "broken_bonds_angstrom": {"Si102–Si114": 2.79}}, {"eV_higher": 0.72, "net_spin_moment_mu_B": 0, "new_bonds_angstrom": {"Si104–H258": 1.61, "Si114–H258": 1.6}, "broken_bonds_angstrom": {"Si104–Si114": 3.06}}]}}, {"charge": "0", "formation_energy_eV": {"HSE06": 0.82, "HISS": 0.75, "r²SCAN": 0.75}, "in_HSE06": {"net_spin_moment_mu_B": 1, "atoms": [{"atom": "H258", "bonds_angstrom": {"Si115": 1.487}, "iao_charge": -0.11}, {"atom": "Si168", "bonds_angstrom": {"Si114": 2.286, "Si122": 2.315, "Si127": 2.354}, "bond_angles_degrees": [103.2, 113.0, 131.5], "iao_charge": -0.2, "iao_charge_in_the_clean_stack": -0.21}, {"atom": "Si115", "bonds_angstrom": {"H258": 1.487, "O256": 1.657, "Si106": 2.358, "Si105": 2.372}, "bond_angles_degrees": [102.1, 108.3, 111.2, 111.4, 111.4, 112.3], "iao_charge": 0.68, "iao_charge_in_the_clean_stack": 0.58}], "new_bonds_angstrom": {"Si115–H258": 1.49}, "broken_bonds_angstrom": {"Si115–Si168": 3.23}, "largest_move_of_a_host_atom_angstrom": {"within 5 Å": 0.55, "beyond": 0.11}, "hirshfeld_spins": {"Si168": 0.47, "Si115": 0.07}, "hyperfine_couplings_MHz": [{"atom": "Si168", "isotope": "Si-29", "isotropic": -187.6, "principal_values": [-320.3, -121.6, -120.9]}, {"atom": "Si115", "isotope": "Si-29", "isotropic": -154.1, "principal_values": [-160.6, -152.0, -149.6]}, {"atom": "H258", "isotope": "H-1", "isotropic": 38.2, "principal_values": [29.3, 32.6, 52.6]}, {"atom": "Si128", "isotope": "Si-29", "isotropic": -30.1, "principal_values": [-42.0, -25.1, -23.3]}], "localised_orbitals": [{"eV": 0.03, "spin": "up", "filling": 1.0, "share_on_the_near_atoms": 0.61, "largest_shares": {"Si168": 0.36, "H258": 0.08, "Si128": 0.06, "Si114": 0.06}}], "included_correction_for_periodic_images_eV": 0.0, "near_atoms_angstrom": {"H258": [0.0, 0.0, 0.0], "Si115": [0.66, 0.28, -1.3], "Si168": [-2.32, 0.11, -0.08], "O256": [2.17, 0.78, -0.83], "O234": [0.24, 1.26, 2.34], "O255": [-0.79, -2.5, 0.78], "Si122": [-1.85, -1.51, 1.5], "O179": [-1.15, -0.95, 2.85], "Si106": [0.79, -1.66, -2.64], "Si105": [-0.46, 1.97, -2.54], "Si9": [-0.65, 0.47, 3.45], "Si133": [1.28, 2.52, 2.19], "Si127": [-2.87, 2.39, 0.13], "Si155": [-0.5, -3.9, 0.01], "Si116": [-1.14, 3.64, -1.03], "Si118": [1.36, -3.5, -1.32], "O215": [2.82, 1.96, 2.23], "Si114": [-3.66, -1.0, -1.57]}}, "change of HSE06's formation energy in a cell of twice the area, eV": -0.05, "higher_forms_without_the_electronic_search": {"r²SCAN": [{"eV_higher": 1.01, "net_spin_moment_mu_B": 1, "new_bonds_angstrom": {"Si114–H258": 1.59}}, {"eV_higher": 1.07, "net_spin_moment_mu_B": 1, "new_bonds_angstrom": {"Si114–H258": 1.6}}, {"eV_higher": 1.16, "net_spin_moment_mu_B": 1, "new_bonds_angstrom": {"Si102–H258": 1.73, "Si114–H258": 1.54}, "broken_bonds_angstrom": {"Si102–Si114": 3.12}}]}}, {"charge": "−1", "formation_energy_eV": {"HSE06": 1.71, "HISS": 1.98, "r²SCAN": 1.38}, "in_HSE06": {"net_spin_moment_mu_B": 0, "atoms": [{"atom": "H258", "bonds_angstrom": {"Si115": 1.499}, "iao_charge": -0.14}], "new_bonds_angstrom": {"Si115–H258": 1.5}, "largest_move_of_a_host_atom_angstrom": {"within 5 Å": 0.37, "beyond": 0.13}, "localised_orbitals": [{"eV": 0.39, "spin": "both", "filling": 1.0, "share_on_the_near_atoms": 0.48, "largest_shares": {"Si168": 0.22, "Si105": 0.12, "Si115": 0.1, "H258": 0.07}}], "included_correction_for_periodic_images_eV": 0.06, "near_atoms_angstrom": {"H258": [0.72, -0.5, 0.25], "Si115": [0.51, 0.18, -1.07], "Si168": [-1.93, 0.08, -0.27], "O256": [2.05, 0.94, -0.88], "O234": [0.24, 1.28, 2.36], "Si122": [-1.83, -1.47, 1.46], "O255": [-0.82, -2.59, 0.88], "Si106": [0.72, -1.61, -2.61], "Si105": [-0.39, 1.93, -2.5], "O179": [-1.16, -0.93, 2.83], "Si9": [-0.65, 0.47, 3.45], "Si133": [1.29, 2.52, 2.17], "Si127": [-2.82, 2.27, 0.09], "Si116": [-1.14, 3.62, -1.05], "Si155": [-0.5, -3.92, 0.0], "Si118": [1.35, -3.47, -1.33], "O215": [2.84, 1.95, 2.23]}}, "change of HSE06's formation energy in a cell of twice the area, eV": -0.02, "higher_forms_without_the_electronic_search": {"r²SCAN": [{"eV_higher": 0.64, "net_spin_moment_mu_B": 0, "new_bonds_angstrom": {"Si168–H258": 1.61}}, {"eV_higher": 0.7, "net_spin_moment_mu_B": 0, "new_bonds_angstrom": {"Si115–Si120": 2.45, "Si133–O256": 1.73, "Si168–H258": 1.49}, "broken_bonds_angstrom": {"Si115–Si168": 3.64, "Si120–O256": 3.2}}, {"eV_higher": 0.88, "net_spin_moment_mu_B": 0, "new_bonds_angstrom": {"Si85–H258": 1.66}}]}}], "agreement_of_the_functionals": {"formation_energies_of_one_sign": "3 of 3"}, "run_times": ["r²SCAN relaxation in our DFT code (257 atoms): 65 s on 16 vCPUs (AMD EPYC).", "search of the defect's forms with the learned potential PET-MAD, 2 runs (258 atoms): 320 to 424 s each on 16 vCPUs (AMD EPYC, Intel Xeon).", "r²SCAN single point with a search for lower states in our DFT code (257 atoms): 113 s on 16 vCPUs (AMD EPYC).", "r²SCAN rough single points on the proposed forms in our DFT code, 6 runs (258 atoms): 60 to 202 s each on 16 vCPUs (AMD EPYC 9755, Intel Xeon 6975P-C, Intel Xeon Platinum 8488C).", "r²SCAN relaxation in our DFT code, 27 runs (258 atoms): 11 to 34 s each on one H100.", "relaxations with a learned potential, and not DFT, 6 runs (258 atoms): 7 to 14 s each on one shared H100.", "r²SCAN single point with a search for lower states in our DFT code, 3 runs (258 atoms): 11 to 13 s each on one H100.", "HSE06 relaxation in our DFT code (257 atoms): 22 s on one H200.", "HSE06 single point with a search for lower states in our DFT code (257 atoms): 37 s on one H200.", "HSE06 relaxation in our DFT code, 6 runs (258 to 515 atoms): 16 to 63 s each on one H100.", "HSE06 single point with a search for lower states in our DFT code, 7 runs (258 atoms): 34 to 37 s each on one H100.", "HISS single point with a search for lower states in our DFT code, 3 runs (258 atoms): 48 to 53 s each on one H100.", "HISS single point with a search for lower states in our DFT code (257 atoms): 46 s on one H200.", "TASK single point with a search for lower states in our DFT code, 3 runs (258 atoms): 11 to 14 s each on one H100.", "TASK single point with a search for lower states in our DFT code (257 atoms): 122 s on 16 vCPUs (AMD EPYC).", "HSE06 relaxation in our DFT code (514 atoms): 777 s on 60 vCPUs (Intel Xeon)."]}